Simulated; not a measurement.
{"formula": "SrYAg2", "space_group": "Amm2", "property": "optical response and colour of a metal", "method": {"name": "r²SCAN", "program": "dft", "known_error": "In our tests on 21 metals, its reflectance near 633 nm missed the measured one by 4 percentage points in the median, but by 19 to 28 in copper, TiN and AuAl₂, and in an earlier test by 38 in VN."}, "notes": ["The spectrum is that of independent particles, without local fields or spin–orbit coupling. The free electrons' damping isn't calculated, but taken as 0.1 eV. The transitions between bands are smeared by 0.1 eV, and their lifetimes, which would smooth peaks and dips, are left out.", "A reflectance is a flat surface's at normal incidence, and the colour is that of its mirror reflection in daylight. They and ε are means over polarisations. The film is free-standing and has that mean ε, and the sunlight is AM1.5G. The sphere is far smaller than the wavelength, and a value for a range is a mean over photon energy.", "r²SCAN puts the filled d bands of Ag too high, so any transitions from them begin too low, in a true metal by some tenths of an eV.", "The lowest plasmon is taken as the first energy at which ε₁ rises through zero with an ε₂ under 2, or under 5 if that zero is sharp. The strongest peak of energy loss can lie far higher. Over 8 eV ε₁ often grazes zero, so the plasmon can be many eV wide, and another zero could have counted. Its energy hasn't been tested against measurement."], "values": {"unscreened_plasma_energy_of_free_electrons_eV": 3.59, "least_unscreened_plasma_energy_over_polarisations_eV": 3.06, "polarisation_of_plasmon_and_onset": "along a", "lowest_plasmon_eV": 10.34, "interband_onset_eV": null, "reflectance_percent": {"450 nm": 45, "550 nm": 56, "633 nm": 63, "650 nm": 64}, "permittivity_at_633_nm": {"ε1": -7.8, "ε2": 9.1}, "interband_ε2": {"0.5 eV": 71, "0.75 eV": 60, "1 eV": 31, "1.25 eV": 25, "1.5 eV": 14, "2 eV": 8.6, "3 eV": 5.1, "5 eV": 3.8}, "plasmonic_quality_−ε1/ε2_at_633_nm": 0.86, "colour_CIELAB": {"L*": 80, "a*": 1, "b*": 10, "C*": 10}, "sunlight_absorbed_by_an_opaque_piece_percent": 36, "daylight_through_a_10_nm_film_percent": 45, "width_of_hyperbolic_range_eV": 0.0, "absorption_of_a_small_sphere_in_water_um2_per_um3": {"400 to 700 nm": 36, "700 to 1350 nm": 6.4}, "mean_interband_ε2_from_800_to_2500_nm": 38}, "structure": {"cell": {"a": 4.886, "b": 3.957, "c": 11.369}, "sites": [["Sr", "2a", 0, 0, 0], ["Y", "2b", 0.5, 0, 0.2777], ["Ag", "2a", 0, 0, 0.7241], ["Ag", "2b", 0.5, 0, 0.571]], "relaxed_in": "r²SCAN", "starting_structure": "a guess, made by putting other elements into a known structure and scaling its cell"}, "ground_state": {"method": "r²SCAN", "program": "dft", "energy_above_hull_meV_per_atom": 82, "magnetic_order": "none"}, "notes_on_the_results": {"notes": ["The free electrons' plasma energy is 3.59 eV (4.0 along a, 3.7 along b and 3.1 along c). The plasmon is given for light polarised along a, where the crystal conducts best. That polarisation's ε₁ first rises through zero at 2.71 eV, but with an ε₂ of 4.6 that is too damped to count as a plasmon. With such a loss a zero counts only if its width is under a fifth of its energy, and this one's width is 1.18 eV. The lowest zero that is sharp, or has little loss, is the plasmon at 10.34 eV. By axis, the lowest plasmons are: none under 8 eV (a zero at 2.71 eV is too damped) along a, none under 8 eV (a zero at 4.45 eV is too damped) along b and 4.53 eV (a zero at 0.37 eV is too damped) along c.", "Up to 8 eV, the mean ε₂ of the transitions between bands has a local peak of 4.4 at 5.7 eV. For light polarised along a, the ε₂ of the transitions between bands is already over 1 at 0.3 eV, the lowest energy that is looked at, so no onset is given. A clear window, in which it stays under 1 just above the plasmon, is looked for only where the plasmon lies under 5 eV.", "At 633 nm, by axis, ε is −4.7 + 7.7i along a, −8.1 + 12i along b and −11 + 7.9i along c. Depending on the polarisation, it reflects 55% along a, 62% along b and 73% along c, a contrast of 18 points.", "Between 0.5 and 5 eV, a small sphere of it in water absorbs with its most prominent peak at 3.96 eV, where its cross-section for each volume is 83 μm² per μm³ and ε is −1.8 + 3.2i for the polarisation that absorbs most. The sphere's plasmon needs ε₁ near −3.5 and a small ε₂.", "From 2.71 eV to 3.20 eV, ε₁ is negative for one polarisation and positive for another, and that is the widest of several such stretches. But to count as hyperbolic it has to be larger in size than ε₂ in both, and no such range is 0.05 eV wide. Within that stretch it comes nearest at 3.04 eV, where ε is 2.1 + 6.4i along a, −3.0 + 3.9i along b and −3.4 + 5.3i along c."]}, "run_times": {"this_property": ["r²SCAN single point with independent-particle optics (4 atoms, 576 k-points, 72 bands, k·p interpolation between the k-points): 93 s on 4 vCPUs (Intel Xeon)."]}}